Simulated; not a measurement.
{"formula": "Al8C3N4", "space_group": "R-3m", "property": "optical response and colour of a metal", "method": {"name": "r²SCAN", "program": "dft", "known_error": "In our tests on 21 metals, its reflectance near 633 nm missed the measured one by 4 percentage points in the median, but by 19 to 28 in copper, TiN and AuAl₂, and in an earlier test by 38 in VN."}, "notes": ["The spectrum is that of independent particles, without local fields or spin–orbit coupling. The free electrons' damping isn't calculated, but taken as 0.1 eV. The transitions between bands are smeared by 0.1 eV, and their lifetimes, which would smooth peaks and dips, are left out.", "A reflectance is a flat surface's at normal incidence, and the colour is that of its mirror reflection in daylight. They and ε are means over polarisations. The film is free-standing and has that mean ε, and the sunlight is AM1.5G. The sphere is far smaller than the wavelength, and a value for a range is a mean over photon energy.", "The lowest plasmon is taken as the first energy at which ε₁ rises through zero with an ε₂ under 2, or under 5 if that zero is sharp. The strongest peak of energy loss can lie far higher."], "structure": {"cell": {"a": 3.213, "c": 55.345}, "sites": [["Al", "6c", 0, 0, 0.0627], ["Al", "6c", 0, 0, 0.1501], ["Al", "6c", 0, 0, 0.2252], ["Al", "6c", 0, 0, 0.3158], ["C", "3a", 0, 0, 0], ["C", "6c", 0, 0, 0.1901], ["N", "6c", 0, 0, 0.0958], ["N", "6c", 0, 0, 0.2826]], "relaxed_in": "r²SCAN", "starting_structure": "a measured one from the Crystallography Open Database"}, "values": {"unscreened_plasma_energy_of_free_electrons_eV": 1.79, "least_unscreened_plasma_energy_over_polarisations_eV": 0.05, "polarisation_of_plasmon_and_onset": "across c", "lowest_plasmon_eV": 1.1, "interband_onset_eV": null, "width_of_clear_window_above_plasmon_eV": 3.46, "reflectance_percent": {"450 nm": 16, "550 nm": 16, "633 nm": 14, "650 nm": 14}, "permittivity_at_633_nm": {"ε1": 4.9, "ε2": 0.16}, "interband_ε2": {"0.5 eV": 4.9, "0.75 eV": 1.9, "1 eV": 0.3, "1.25 eV": 0.09, "1.5 eV": 0.06, "2 eV": 0.12, "3 eV": 0.42, "5 eV": 2.9}, "colour_CIELAB": {"L*": 46, "a*": -3, "b*": -2, "C*": 3}, "sunlight_absorbed_by_an_opaque_piece_percent": 80, "daylight_through_a_10_nm_film_percent": 91, "width_of_hyperbolic_range_eV": 0.73, "absorption_of_a_small_sphere_in_water_um2_per_um3": {"400 to 700 nm": 1.3, "700 to 1350 nm": 3.2}, "mean_interband_ε2_from_800_to_2500_nm": 1.1}, "ground_state": {"method": "r²SCAN", "program": "dft", "energy_above_hull_meV_per_atom": 115, "magnetic_order": "none"}, "notes_on_the_results": {"notes": ["The free electrons' plasma energy is 1.79 eV (2.2 across c and 0.0 along c). The plasmon is given for light polarised across c, where the crystal conducts best. With the transitions between bands, the lowest plasmon lies at 1.10 eV, where that polarisation's ε₁ rises through zero and ε₂, with the free electrons' part, is 0.57. By axis, the lowest plasmons are: 1.10 eV across c and none under 8 eV along c.", "Up to 8 eV, the mean ε₂ of the transitions between bands has local peaks of 0.79 at 2.4 eV and 8.6 at 6.9 eV. For light polarised across c, the ε₂ of the transitions between bands is already over 1 at 0.3 eV, the lowest energy that is looked at, so no onset is given. But it falls under 1 higher up. Counting only energies below 5 eV, it stays there longest from 0.80 eV, and that stretch ends at 4.56 eV. It stays under 1 from the plasmon up to 4.56 eV, which is a clear window of 3.46 eV.", "At 633 nm, depending on the polarisation, it reflects 11% across c and 19% along c, a contrast of 8 points.", "Between 0.5 and 5 eV, a small sphere of it in water absorbs with its most prominent peak at 0.88 eV, where its cross-section for each volume is 52 μm² per μm³ and ε is −3.3 + 1.2i for the polarisation that absorbs most. The sphere's plasmon needs ε₁ near −3.5 and a small ε₂.", "From 0.3 eV, the lowest energy that is looked at, to 1.03 eV the crystal is hyperbolic: ε₁ is negative for one polarisation and positive for another, and in both larger in size than ε₂. The loss matters least at 0.86 eV, where ε is −3.8 + 1.3i across c and 4.9 + 1.7i along c. Its upper end is set by the negative ε₁, where ε is −0.64 + 0.65i across c."]}, "run_times": {"this_property": ["r²SCAN single point with independent-particle optics (15 atoms, 392 k-points, 55 empty bands): 16 min on 4 vCPUs (Intel Xeon)."]}}